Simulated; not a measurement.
{"formula": "BaCuTaS4", "space_group": "P2_1/m", "property": "band gap", "method": {"name": "HSE06, without phonons or spin–orbit coupling, but for the values that name the coupling", "program": "dft", "known_error": "In our tests on nine compounds of Cu with an early transition metal, HSE06 was usually too wide, by 0.3 eV on average, and in two such oxides of Ag it was within 0.25."}, "notes": ["HSE06's band edges were sought on its k-mesh, at points where the ground state's bands lie at or near their edges, and where its own levels pointed to a narrower gap. So a place that symmetry doesn't fix is usually taken from those bands, and is only rough.", "The change that spin–orbit coupling makes to the gap is from HSE06 made self-consistent with it.", "Coordinates of k are in the reciprocal axes of the conventional cell."], "values": {"band_gap_eV": 2.12, "gap_type": "indirect", "valence_top_at": "zone-boundary point k = (0.5, 0, 0)", "conduction_bottom_at": "zone-boundary point k = (0, 0, 0.5)", "least_direct_gap_eV": 2.49, "least_direct_gap_at": "near k = (0.39, 0, 0.22)", "band_gap_with_spin_orbit_eV": 2.11, "least_direct_gap_with_spin_orbit_eV": 2.48}, "structure": {"cell": {"a": 5.49, "b": 7.136, "c": 9.16, "beta": 107.48}, "sites": [["Ba", "2e", 0.1905, 0.25, 0.355], ["Cu", "2e", 0.6507, 0.25, 0.7896], ["Ta", "2e", 0.1531, 0.25, 0.7921], ["S", "2e", 0.0059, 0.25, 0.9964], ["S", "2e", 0.7979, 0.25, 0.5767], ["S", "4f", 0.3885, 0.5074, 0.7795]], "relaxed_in": "r²SCAN+rVV10", "starting_structure": "a calculated one from the Alexandria database"}, "ground_state": {"method": "r²SCAN+rVV10", "program": "dft", "energy_above_hull_meV_per_atom": 68, "band_gap_eV": 1.49, "band_gap_with_spin_orbit_eV": 1.47, "magnetic_order": "none"}, "run_times": {"this_property": ["HSE06 single point with band energies, 2 runs (14 atoms): 14 s (12 k-points, bands at 3 k-points) and 27 s (54 k-points, bands at 8 k-points) on 16 vCPUs (AMD EPYC).", "HSE06+SOC single point with band energies (14 atoms, 12 k-points, bands at 3 k-points): 78 s on 16 vCPUs (AMD EPYC).", "Together these used 32 vCPU-minutes."]}}